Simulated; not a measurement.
{"material": "amorphous Fe₆₉B₁₈Al₈Hf₅", "nominal_atomic_percent": {"Al": 8.0, "B": 18.0, "Fe": 69.0, "Hf": 5.0}, "how_its_cells_were_made": "The learned potential PET-OMat-S 1.0 cooled 4 melts of about 100 atoms (starting temperature 2500 to 2900 K) at 68 to 79 K/ps, with its pressure corrected to DFT's, to 45% of their starting temperature, and then to 300 K in a few ps. VASP, in r²SCAN at one k-point, with collinear spin from a ferromagnetic start, then relaxed each glass's atoms and volume at 0 K. So fast a quench leaves more disorder than a real glass has, and the composition may really crystallise or unmix.", "cell": "Number 3 of 4. One cell's values scatter about the glass's.", "atoms_in_the_cell": {"Al": 8, "B": 18, "Fe": 69, "Hf": 5}, "structure": {"method": "A learned potential's quench, relaxed in r²SCAN by VASP.", "cubic_cell_side_angstrom": 10.438, "positions_angstrom": {"Al": [[2.63, 2.71, 10.01], [0.57, 4.89, 6.58], [6.02, 1.47, 2.45], [3.59, 5.23, 10.05], [8.23, 6.89, 5.33], [2.57, 3.26, 7.29], [0.41, 2.16, 8.5], [0.8, 8.64, 10.19]], "B": [[1.97, 6.12, 4.96], [5.06, 5.93, 6.59], [9.38, 8.83, 8.93], [6.73, 9.1, 10.19], [8.8, 9.46, 2.37], [0.14, 7.95, 8.07], [0.04, 1.58, 2.49], [1.21, 1.24, 6.4], [4.79, 9.59, 2.46], [7.67, 9.11, 5.31], [8.32, 5.14, 9.12], [6.4, 1.16, 8.24], [9.48, 1.33, 3.9], [0.42, 4.63, 1.2], [1.72, 9.94, 3.41], [4.31, 0.04, 5.88], [4.98, 6.8, 0.4], [3.36, 9.87, 9.89]], "Fe": [[5.22, 7.54, 2.83], [3.72, 5.53, 3.85], [5.43, 1.6, 4.81], [3.17, 7.73, 9.9], [7.66, 5.58, 2.98], [2.65, 9.23, 1.61], [6.64, 0.17, 6.37], [0.25, 10.16, 7.65], [6.02, 3.81, 3.61], [8.87, 5.04, 0.79], [6.87, 0.91, 10.36], [4.94, 3.12, 0.68], [3.26, 6.8, 1.72], [8.92, 0.57, 5.86], [2.0, 3.85, 4.68], [5.18, 5.23, 1.86], [7.04, 7.22, 0.99], [4.9, 8.82, 0.5], [10.1, 2.6, 5.88], [0.2, 4.6, 9.37], [1.85, 7.85, 3.62], [1.37, 6.21, 0.45], [3.06, 1.75, 5.46], [1.04, 1.31, 4.31], [8.76, 2.9, 10.01], [8.34, 4.49, 5.38], [2.08, 1.45, 2.11], [5.98, 6.04, 4.75], [8.92, 8.63, 6.9], [1.56, 6.46, 8.47], [6.88, 5.29, 7.38], [3.84, 2.81, 3.2], [7.31, 3.39, 1.52], [7.28, 7.4, 8.95], [9.55, 6.85, 9.78], [8.97, 3.8, 7.67], [6.73, 9.65, 1.77], [8.46, 1.52, 8.01], [7.75, 2.39, 4.22], [2.04, 9.86, 5.66], [4.06, 0.69, 1.18], [2.64, 0.77, 7.91], [5.67, 9.36, 4.45], [6.6, 3.11, 9.03], [9.65, 0.47, 9.94], [2.32, 8.78, 7.92], [4.79, 1.83, 7.15], [6.41, 7.86, 6.59], [8.63, 9.0, 0.38], [10.29, 6.11, 4.54], [8.6, 1.14, 1.78], [1.67, 0.49, 10.15], [6.43, 5.25, 10.13], [4.58, 1.33, 9.45], [4.56, 3.94, 5.63], [7.67, 0.09, 3.83], [7.55, 8.06, 3.38], [0.93, 7.53, 6.22], [3.01, 5.58, 6.72], [2.47, 4.1, 1.58], [4.76, 4.24, 8.07], [0.37, 2.53, 0.75], [3.61, 0.12, 3.75], [9.24, 6.27, 7.47], [0.3, 10.12, 1.8], [6.94, 2.83, 6.52], [4.82, 6.74, 8.44], [1.42, 5.58, 2.96], [7.67, 9.83, 8.49]], "Hf": [[9.9, 3.73, 3.19], [10.06, 9.17, 4.44], [9.85, 7.19, 2.08], [3.81, 7.84, 5.59], [5.04, 9.47, 8.21]]}}, "density": {"method": "The volume that VASP's r²SCAN gave after the learned potential's quench.", "known_error": "Against 31 measured amorphous metals it was 3% high on average, and its root-mean-square error in a change was 9%.", "g_per_cm3": 7.53}}